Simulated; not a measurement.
{"formula": "K3AcNp2Se6", "space_group": "C2/m", "property": "effective masses", "method": {"name": "r²SCAN+rVV10 without spin–orbit coupling or phonons, as the bare bands' conductivity masses, averaged over each edge's carriers at 300 K", "program": "The DFT code and BoltzTraP2 26.3.1", "known_error": "We have no test on magnets or on f bands, whose masses depend strongly on the functional."}, "notes": ["A carrier's mass is the harmonic mean over directions.", "The distance to the next band is the least at one k-point, among the states within 0.1 eV of the edge.", "A density-of-states mass is that of one band with both spins which would hold as many carriers.", "The moments are held in their order, which a real crystal may have lost at 300 K. Another order, even of nearly the same energy, can halve or double a heavy mass.", "In reality an actinide's 5f bands are much changed by spin–orbit coupling and by correlation, which are left out, so the figures for any edge that is made of them are only a rough guide.", "Coordinates of k are in the reciprocal axes of the conventional cell.", "The remaining notes are on the crystal's structure and ground state.", "A partly filled 5f shell has several states in r²SCAN, and a calculation can end in one that is up to 0.1 eV per atom above the lowest, with another gap and another ranking of the magnetic orders.", "The ground state's moments on neptunium are the spins alone, without the orbital moments that spin–orbit coupling brings. The real moments on neptunium, and their order, may be quite different, or they may vanish.", "r²SCAN puts the filled 5f levels of neptunium too high and the empty ones too low, so the real gap may be much wider than r²SCAN's.", "With spin–orbit coupling a gap in r²SCAN+rVV10 is usually too narrow, so it needn't be nearer the real one than the gap without.", "r²SCAN+rVV10 can choose the wrong magnetic order, or give one to a crystal that really has none."], "values": {"electron_mass_mₑ": 0.61, "electron_masses_by_direction_mₑ": {"at 16° from the normal to the ab plane": 0.48, "along b": 0.62, "at 16° from a": 0.85}, "electron_density_of_states_mass_mₑ": 0.72, "effective_density_of_conduction_states_at_300_K_per_cm3": 1.5e+19, "conduction_bottom_at": "zone-boundary point k = (1, 0, 0)", "distance_to_the_next_conduction_band_of_its_spin_eV": 0.14, "distance_to_the_conduction_bottom_of_the_other_spin_eV": 0.32, "hole_mass_mₑ": 1.9, "hole_masses_by_direction_mₑ": {"along b": 1.4, "at 3° from the normal to the ab plane": 1.5, "at 3° from a": 5.0}, "hole_density_of_states_mass_mₑ": 1.1, "effective_density_of_valence_states_at_300_K_per_cm3": 2.8e+19, "valence_top_at": "Γ", "distance_to_the_next_valence_band_of_its_spin_eV": 0.05, "distance_to_the_valence_top_of_the_other_spin_eV": 1.64}, "structure": {"cell": {"a": 19.721, "b": 4.384, "c": 9.122, "beta": 106.2}, "sites": [["K", "2a", 0, 0, 0], ["K", "4i", 0.3344, 0, 0.6677], ["Ac", "2c", 0, 0, 0.5], ["Np", "4i", 0.3311, 0, 0.163], ["Se", "4i", 0.1635, 0, 0.6111], ["Se", "4i", 0.1753, 0, 0.0615], ["Se", "4i", 0.4888, 0, 0.2562]], "relaxed_in": "r²SCAN+rVV10", "starting_structure": "a calculated one from the Alexandria database"}, "ground_state": {"method": "r²SCAN+rVV10", "program": "dft", "energy_above_hull_meV_per_atom": 7, "magnetic_order": "ferromagnetic"}, "run_times": {"this_property": ["r²SCAN+rVV10 single point with band energies, 7 runs (12 atoms, 120 k-points, spin-polarised): from 47 s (bands at 1 k-point) to 4.6 min (bands at 320 k-points) on 16 vCPUs, summing to 16 min.", "BoltzTraP2, band interpolation and Boltzmann transport (12 atoms, 9 bands, 791 irreducible k-points): 28 s on 4 vCPUs (Intel Xeon).", "Together these used 4.4 vCPU-hours."]}}